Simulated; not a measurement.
{"title": "Diffusion of Li through NbSi₂, by Si vacancies", "series": ["Guests in NbSi₂, on the Si site", "Li in silicides, on a non-metal's site"], "method": "Plane-wave PAW DFT in our DFT code, in a neutral periodic cell of the ideal crystal, of fixed size, at 0 K, with no zero-point energy or spin–orbit coupling. The learned potential PET-OMat-S 1.0 proposed starting structures, and gives none of the values. r²SCAN relaxed them with quicker settings: a 2×2×2 k-mesh, a smearing of 0.2 eV, coarser grids, larger cores for a host's late metals, and plane waves that fade out around 390 eV. r²SCAN's energies are single points at those structures, on a 5×5×5 mesh (interpolated from a coarser one) with that cutoff at 390 eV and a search for lower electronic and magnetic states, and are extrapolated from a smearing of 0.1 eV to none. PBEsol, RPBE and optB86b-vdW gave single points on the coarse mesh, with spin only where r²SCAN has moments and with those structures stretched to each one's own lattice, and take r²SCAN's correction for the mesh.", "search": "The potential found 27 forms and tried 73 paths between them. r²SCAN then made 19 relaxations, screened the saddles that could matter by single points, and made 6 climbing-image elastic bands, from bent starts. No saddle's vibrations were calculated. The search allows one vacancy, within 5.5 Å of the guest, and at most one host atom on a wrong site, so it leaves out clusters of vacancies. This is diffusion through the perfect lattice, while in a real film grain boundaries are often much faster.", "definitions": "The migration barrier is the highest saddle of the lowest path found on which the guest can travel without end, over the defect's lowest form. The pair has to travel as a whole, so the vacancy must also get round the guest, or leave it and come back. A binding energy is positive where the two attract. The activation energies are the highest saddle over the lone guest on its site, with and without the cost of making the vacancy, and hold at low temperature while few guests are paired. But where a vacancy costs less than the binding energy, most guests on these sites are paired in equilibrium, so the one with equilibrium vacancies counts from the pair, and equals the migration barrier. Clusters aren't allowed for. A guest that prefers another sort of site has to pay that difference too. A removed host atom goes to a reservoir at either of two limits. Each is where the host meets that pure element (body-centred cubic Nb; diamond-cubic Si) or, if that comes first, where the other element's vacancies cost nothing. Each method has its own limits, which are named as in r²SCAN. These are outer bounds, which ignore antisites, the host's other compounds and any that the guest would form. A relaxation volume is by how much the defect would swell the crystal at a fixed shape (which the bulk modulus also assumes), and directions are on the conventional cell's three axes.", "known_errors": "Against measurements, the main method's activation energies with equilibrium vacancies, taken at a pure element's chemical potential or midway between the two and not at these records' narrower limits, were 51% off on average (2.25 eV, and at worst 101% too high, for Mo in MoSi₂) for 10 cases in TiC, ZrC, NbC, NiAl, MoSi₂, TiSi₂, CoSi₂ and TiN, and 9 were too high. That misses our mark for the values. The other functionals erred alike. The cell's size and the search's limits explain a part. The rest, which wasn't tested, is probably that real samples are off stoichiometry, and diffuse by clusters of defects or along boundaries. So diffusion in a real film may be many decades faster. The barrier wasn't checked apart from the other terms. In tests, a final mesh 1.6 times as dense moved 9 barriers by 0.01 eV on average (0.4% of their size, and 0.03 eV at most), and 21 vacancies' formation energies by 0.03 eV on average (1.4% of their size, and 0.13 eV at most). Cells of twice the size moved 14 barriers by 0.09 eV on average (3.0% of their size, and 0.39 eV at most), and 12 vacancies' formation energies by 0.07 eV on average (2.3% of their size, and 0.29 eV at most). VASP in our DFT code's place moved 7 barriers by 0.01 eV on average (0.3% of their size, and 0.02 eV at most), and 4 vacancies' formation energies by 0.01 eV on average (0.3% of their size, and 0.02 eV at most). The search can miss a lower path or form. Of 53 routes that a test searched again, twice as hard and with other potentials, 4 ended with a saddle or a resting form over 0.1 eV lower, and 2 with one that much higher, by up to 23% of the barrier. Binding energies are less sure in proportion. The denser mesh moved 7 of them by 0.03 eV on average (9% of their size, and 0.06 eV at most), and the larger cells moved 10 by 0.04 eV (10%, and 0.14 eV at most).", "host": {"name": "NbSi₂", "structure": "CrSi₂ type", "space_group": "P6_222 (180)", "r²SCAN lattice constants, Å": [4.795, 4.795, 6.582], "r²SCAN bulk modulus, GPa": 185, "supercell": "162 sites, at least 13.16 Å from their images", "formation energy, eV per atom": {"r²SCAN": -0.54, "PBEsol": -0.66, "RPBE": -0.53, "optB86b-vdW": -0.53}, "r²SCAN mean Bader charges, e": {"Nb": 0.9, "Si": -0.45}, "r²SCAN chemical potentials, in eV from the pure elements'": {"Nb-rich": {"Nb": 0.0, "Si": -0.8}, "Si-rich": {"Nb": -1.61, "Si": 0.0}}}, "values": {"migration barrier, eV": {"r²SCAN": 0.85, "PBEsol": 0.8, "RPBE": 0.74, "optB86b-vdW": 0.66}, "vacancy's formation energy, eV": {"against pure Si": {"r²SCAN": 2.43, "PBEsol": 2.77, "RPBE": 2.29, "optB86b-vdW": 2.43}, "Nb-rich": {"r²SCAN": 1.63, "PBEsol": 1.78, "RPBE": 1.5, "optB86b-vdW": 1.63}, "Si-rich": {"r²SCAN": 2.43, "PBEsol": 2.77, "RPBE": 2.29, "optB86b-vdW": 2.43}}, "activation energy with equilibrium vacancies, eV": {"Nb-rich": {"r²SCAN": 2.37, "PBEsol": 2.54, "RPBE": 2.19, "optB86b-vdW": 2.29}, "Si-rich": {"r²SCAN": 3.17, "PBEsol": 3.53, "RPBE": 2.98, "optB86b-vdW": 3.09}}, "binding energy of the lowest pair, eV": {"r²SCAN": 0.11, "PBEsol": 0.04, "RPBE": 0.05, "optB86b-vdW": 0.01}, "activation energy at a fixed concentration of vacancies, eV": {"r²SCAN": 0.74, "PBEsol": 0.76, "RPBE": 0.69, "optB86b-vdW": 0.66}, "r²SCAN binding energy of a pair 5.43 Å apart, partly with the quicker settings, eV": -0.03, "the path's highest hop that moves the guest": {"in which": "the guest moves 2.28 Å", "its top over the lowest pair, eV": {"r²SCAN": 0.19, "PBEsol": 0.17, "RPBE": 0.19, "optB86b-vdW": 0.17}}, "directions": "That barrier is for travel along [0 0 1] or any equivalent. A vacancy that goes further than 5.5 Å from the guest wasn't tried, and might open more directions at that barrier.", "migration barrier in all three dimensions (an upper bound), eV": {"r²SCAN": 1.47, "PBEsol": 1.34, "RPBE": 1.32, "optB86b-vdW": 1.31}, "agreement": "r²SCAN, PBEsol, RPBE and optB86b-vdW put the migration barrier from 0.66 to 0.85 eV, a spread of 22% of r²SCAN's value."}, "rates": {"about": "Each is log₁₀ of a rate in s⁻¹, as ν exp(−E/kT) with that functional's energy. ν is 4.6 THz, the frequency in a sine-shaped well of the limiting hop's r²SCAN height, length and mass. That leaves out the entropy and the number of equivalent hops, which can add two or more decades, and an error of 0.1 eV is 0.75 decades at 400 °C.", "one pair's passages over the highest saddle": {"100 °C": {"r²SCAN": 1.3, "PBEsol": 1.9, "RPBE": 2.7, "optB86b-vdW": 3.7}, "400 °C": {"r²SCAN": 6.3, "PBEsol": 6.7, "RPBE": 7.1, "optB86b-vdW": 7.7}, "800 °C": {"r²SCAN": 8.7, "PBEsol": 8.9, "RPBE": 9.2, "optB86b-vdW": 9.6}}}, "the lowest form, in r²SCAN": {"form": "The guest is on a site of Si, 0.15 Å from its centre. Empty site: Si (2.4 Å from the guest).", "guest's nearest atoms' distances, Å": {"Si": [2.65, 2.65, 2.65, 2.78, 3.06, 3.06, 3.21, 3.37], "Nb": [2.66, 2.75, 2.79, 2.85, 2.89]}, "guest's Bader charge, e": 0.83, "guest's Bader volume, Å³": 3.2, "guest's moment, μB": 0.0, "relaxation volume, Å³": 1.1, "atoms around the guest (x y z from it, Å)": "Si 0.08 2.65 -0.12; Si 0.02 -1.36 -2.28; Si -2.27 -1.36 -0.12; Nb 1.35 -0.80 2.16; Nb 0.05 1.37 -2.39; Si 2.43 -1.34 -0.14; Nb -2.43 1.37 -0.18; Nb 0.07 -2.85 -0.13; Nb 2.54 1.38 -0.13; Si -1.10 -1.99 2.04; Si 1.16 1.98 2.02; Si -2.23 -0.08 -2.31; Si 2.46 -0.06 -2.30"}, "the highest saddle, in r²SCAN": {"on a hop in which": "an atom of Si moves 2.46 Å", "that atom's nearest atoms' distances, Å": {"Si": [2.38, 3.03, 3.07], "Li": [2.42], "Nb": [2.5, 2.5, 3.0]}, "guest's nearest atoms' distances, Å": {"Si": [2.42, 2.53, 2.63, 2.67, 2.7, 3.13], "Nb": [2.61, 2.68, 2.76, 2.86, 2.9]}, "guest's Bader charge, e": 0.82, "guest's Bader volume, Å³": 2.9, "guest's moment, μB": 0.0, "relaxation volume, Å³": 3.5, "atoms around the guest (x y z from it, Å)": "Si -2.04 -0.78 -1.05; Si -1.28 0.56 2.11; Nb 1.13 -0.75 2.23; Si 2.27 -1.34 -0.05; Si -0.05 2.67 -0.05; Nb -0.15 1.36 -2.30; Si -0.12 -1.43 -2.29; Nb 2.38 1.40 -0.05; Nb -0.12 -2.86 -0.07; Nb -2.52 1.43 0.01; Si 1.07 2.05 2.12; Si -1.30 -2.00 2.06; Si 2.28 -0.05 -2.22"}, "path": {"about": "Energies here are r²SCAN's with the quicker settings, over form A, which is the lowest with the final ones. These hops can be repeated without end, and each round advances the guest by 2.19 Å along [0 0 1] on average.", "forms": {"A": {"energy, eV": 0.0, "form": "The guest is on a site of Si, 0.15 Å from its centre. Empty site: Si (2.4 Å from the guest)."}, "B": {"energy, eV": 0.33, "form": "The guest is on a site of Si, 0.04 Å from its centre. Empty site: Si (3.2 Å from the guest)."}, "C": {"energy, eV": 0.05, "form": "The guest is on a site of Si, 0.23 Å from its centre. Empty site: Si (2.4 Å from the guest)."}}, "hops": [{"from": "A", "to": "B", "in which": "an atom of Si moves 2.56 Å", "top, eV": 0.69}, {"from": "B", "to": "C", "in which": "an atom of Si moves 2.46 Å", "top, eV": 0.81}, {"from": "C", "to": "B", "in which": "an atom of Si moves 2.46 Å", "top, eV": 0.81}, {"from": "B", "to": "A", "in which": "an atom of Si moves 2.56 Å", "top, eV": 0.69}, {"from": "A", "to": "A", "in which": "the guest moves 2.28 Å", "top, eV": 0.2}]}, "run_times": ["r²SCAN relaxation of the perfect supercell, in our DFT code (162 atoms): 75 s on 16 vCPUs (AMD EPYC).", "r²SCAN single points at the full cutoff, on the fine mesh with a search for lower electronic states, and on the coarse mesh, in our DFT code, 9 runs (161 to 162 atoms): 32 to 65 s each on one H100.", "single points in PBEsol, RPBE, optB86b-vdW, in our DFT code, 4 runs (161 to 162 atoms): 12 to 66 s each on one H100.", "relaxations of a reference crystal or molecule in each functional, in our DFT code, 8 runs (1 to 9 atoms): 5 to 38 s each on 8 vCPUs (AMD EPYC).", "a search for forms and paths with the learned potential PET-OMat-S 1.0, which only proposes structures (161 atoms): 699 s on 8 vCPUs (AMD EPYC).", "a stretch of the search for the lowest path, which is many r²SCAN relaxations and elastic bands, in our DFT code (161 atoms): 221 s on one H100.", "a search for single sites' forms with the learned potential PET-OMat-S 1.0, which only proposes structures, 2 runs (161 to 162 atoms): 90 to 357 s each on 4 vCPUs (AMD EPYC).", "r²SCAN relaxations of one site, in our DFT code, 2 runs (161 to 162 atoms): 175 to 742 s each on 8 vCPUs (AMD EPYC, Intel Xeon 6975P-C)."]}